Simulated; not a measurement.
{"formula": "VMnB4", "space_group": "I-4m2", "property": "electric field gradients and quadrupole couplings", "method": {"name": "r²SCAN", "program": "dft", "known_error": "In our tests on 74 crystals, none a known magnet or with a U, 83 quadrupole couplings lay typically 10% from the measured ones, but small ones can be far off, and in four salts with nearly degenerate d orbitals Fe's Mössbauer splittings were mostly 1.6 to 3 times too large."}, "notes": ["The gradients are for atoms at rest. Vzz is the tensor's principal value of largest size. A coupling is the size of eQVzz/h, for the isotope's tabulated quadrupole moment Q (Stone, IAEA, INDC(NDS)-0833, 2021). A site's number counts its element's sites in the structure's order.", "The remaining notes are on the crystal's structure and ground state.", "r²SCAN can give a metal moments that are too large, or that the real one lacks, and can choose the wrong order."], "caution": "Some of these results are doubtful; see the notes after them.", "values": {"sites": {"V": {"Vzz_1e21_V_per_m2": -1.14, "asymmetry": 0.78, "isotope": "51V", "quadrupole_coupling_size_MHz": 1.44, "highest_NQR_line_MHz": 0.288}, "Mn": {"Vzz_1e21_V_per_m2": -2.44, "asymmetry": 0.27, "isotope": "55Mn", "quadrupole_coupling_size_MHz": 19.5, "highest_NQR_line_MHz": 5.77}, "B1": {"Vzz_1e21_V_per_m2": 0.48, "asymmetry": 0.29, "Vzz_axis": "at right angles to c", "isotope": "11B", "quadrupole_coupling_size_MHz": 0.475, "highest_NQR_line_MHz": 0.241}, "B2": {"Vzz_1e21_V_per_m2": 0.77, "asymmetry": 0.3, "isotope": "11B", "quadrupole_coupling_size_MHz": 0.759, "highest_NQR_line_MHz": 0.385}}}, "structure": {"cell": {"a": 2.998, "c": 10.453}, "sites": [["V", "2a", 0, 0, 0], ["Mn", "2c", 0, 0.5, 0.25], ["B", "4e", 0, 0, 0.4174], ["B", "4f", 0, 0.5, 0.6665]], "relaxed_in": "r²SCAN", "starting_structure": "a calculated one from the Alexandria database"}, "ground_state": {"method": "r²SCAN", "program": "dft", "energy_above_hull_meV_per_atom": 72, "magnetic_order": "antiferromagnetic"}, "notes_on_the_results": {"notes": ["By Löwdin's projections, B1's p orbital along the axis of Vzz holds 0.90 electrons, and the two across it 0.89 each on average; B2's p orbital along the axis of Vzz holds 0.89 electrons, and the two across it 0.91 each on average. These counts move charge from anions to cations, so they compare only between sites with like neighbours, and to about 0.03 electron. In our tests an imbalance of under 0.2 electron followed the gradient poorly.", "At V and Mn, a coarser mesh of k-points may change the gradient by up to a quarter, or by 0.04 × 10²¹ V/m² where it is small.", "The gradients are those of the magnetic state, whose order, uneven filling of the orbitals or slight distortion can give a site a gradient or an asymmetry that the structure's symmetry forbids. Where it makes a site's atoms differ, the largest is given. Vzz runs from +0.33 to +0.48 at B1 and from −0.45 to +0.77 at B2. An NQR line leaves out the hyperfine field of that order, which would split it.", "The remaining notes are on the crystal's structure and ground state.", "Another structure of this formula, one from OQMD in space group P6/mmm, lies 48 meV per atom below the crystal.", "A non-collinear magnetic order, of which none was calculated, is likely to be lower.", "In its magnetic order, a distortion shifts atoms by up to 0.03 Å, which is averaged out in the structure that is given."]}, "run_times": {"this_property": ["r²SCAN single point with electric field gradients, 2 runs (12 atoms, spin-polarised): 90 s (972 k-points) and 2.4 min (2,304 k-points) on 16 vCPUs (Intel Xeon).", "r²SCAN single point (12 atoms, 972 k-points, spin-polarised): 87 s on 16 vCPUs (Intel Xeon).", "Together these used 86 vCPU-minutes."]}}